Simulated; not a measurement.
{"formula": "EuPtGe", "space_group": "P2_13", "property": "plasma frequency and Fermi velocity", "method": {"name": "r²SCAN", "program": "Our DFT code and BoltzTraP2 26.3.1", "known_error": "In our tests on 28 metals, its plasma frequencies missed the measured ones by 13% in the median and were mostly too high, most of all in the magnets Fe and FeSn, at 1.7 and 2.6 times the measured."}, "notes": ["BoltzTraP2 interpolated the bands from 48 irreducible k-points. The sums over the Fermi surface are at 300 K, without spin–orbit coupling. The plasma frequency is Drude's, unscreened. All electrons are taken to have one mean free path λ, which isn't calculated. Correlations that make electrons heavier are left out.", "These are the figures of the magnetic order that is given, and can change much with that order.", "The remaining notes are on the crystal's structure and ground state.", "r²SCAN puts Eu's filled 4f levels too high, which narrows the gap of a compound of divalent Eu or closes it, and its volume can be 5% too small.", "r²SCAN can choose the wrong magnetic order in a metal."], "caution": "The crystal's structure or ground state is in some doubt; see the notes after the results.", "values": {"plasma_frequency_eV": 2.27, "rms_fermi_velocity_1e5_m_per_s": 3.4, "resistivity_times_mean_free_path_1e-16_ohm_m2": 38.8, "spin_polarisation_of_current_percent": -41}, "structure": {"cell": {"a": 6.532}, "sites": [["Eu", "4a", 0.124, 0.124, 0.124], ["Pt", "4a", 0.8273, 0.8273, 0.8273], ["Ge", "4a", 0.4227, 0.4227, 0.4227]], "relaxed_in": "r²SCAN", "starting_structure": "a measured one from the Crystallography Open Database"}, "ground_state": {"method": "r²SCAN", "program": "our DFT code", "energy_above_hull_meV_per_atom": 0, "magnetic_order": "ferromagnetic", "kind_of_order_is_decided_in_this_method": false}, "repeats": [{"of": "a sum over the Fermi surface", "report": ["Fermi surface at 300 K, on the structure that our DFT code relaxed, by BoltzTraP2 on VASP's bands in r²SCAN without spin–orbit coupling.", "The plasma frequency is 2.24 eV in all directions. The root-mean-square velocity is 3.16 × 10⁵ m/s.", "With one mean free path for all electrons, the resistivity times that path is 38.6 × 10⁻¹⁶ Ω m² in all directions.", "The mean plasma frequency is 1.19 eV for the majority spin and 1.89 eV for the minority spin, which add in squares. In this sum the two have 0.36 and 0.09 states per eV and atom, with root-mean-square velocities of 1.87 and 6.11 × 10⁵ m/s. With one relaxation time, the current's spin polarisation is 43%, in favour of the minority spin.", "Each run chooses its own uniform k-mesh, which here has 686 points, so part of any difference from another run may be the mesh's."], "run_times": {"this_calculation": ["BoltzTraP2, band interpolation and Boltzmann transport, 2 runs (12 atoms): 13 s (40 bands, 48 irreducible k-points) and 16 s (39 bands, 22 irreducible k-points) on 4 vCPUs."]}}], "notes_on_the_results": {"notes": ["The mean plasma frequency is 1.23 eV for the majority spin and 1.91 eV for the minority spin, which add in squares. In these sums the two spins have 0.31 and 0.09 states per eV and atom, with root-mean-square velocities of 2.09 and 6.13 × 10⁵ m/s. With one relaxation time, the current's spin polarisation is 41%, in favour of the minority spin.", "The remaining notes are on the crystal's structure and ground state.", "The magnetic order is undecided, since the lowest states are too close to rank with confidence.", "Spin–orbit coupling takes the ground state's density of states at the Fermi level from 0.46 to 1.12 per eV per atom. So large a change may come from a sharp peak, and is then unreliable."]}, "run_times": {"this_property": ["Our DFT code, r²SCAN single point with band energies, 3 runs (12 atoms, 432 k-points, spin-polarised): from 21 s (bands at 22 k-points) to 1.9 min (bands at 320 k-points) on 16 vCPUs (AMD EPYC), summing to 2.9 min.", "BoltzTraP2, band interpolation and Boltzmann transport, 2 runs (12 atoms, 39 bands): 11 s (48 irreducible k-points) and 15 s (22 irreducible k-points) on 4 vCPUs (Intel Xeon).", "Together these used 48 vCPU-minutes."]}}